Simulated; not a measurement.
{"material": "Hf0.5Zr0.5O2 with Al on 12.5% of the cation sites and Ta on 12.5% of the cation sites, stress-free", "series": ["Hf0.5Zr0.5O2 with n Al on cation sites and n Ta on cation sites, in a cell of 32 formula units, stress-free: the number n changes", "Fluorite oxides with 4 Al on cation sites and 4 Ta on cation sites, in a cell of 32 formula units, stress-free: the host changes", "Hf0.5Zr0.5O2 with 4 X on cation sites and 4 Ta on cation sites, in a cell of 32 formula units, stress-free: the element X changes"], "method": "Plane-wave PAW DFT in our DFT code, with static nuclei, in a neutral periodic cell of 32 formula units, Hf12Zr12Al4Ta4O64. Structures were searched with the learned potential PET-MAD, which also proposed the steps, and relaxed on r²SCAN+rVV10's forces at the k-point (¼, ¼, ¼). Values in r²SCAN, PBEsol and LDA are each relaxed again in that functional, on its own lattice, and HSE06's are single points on the r²SCAN+rVV10 structures. Energies, gaps and charges are taken on four k-points that include Γ, after a search for lower electronic states, which also tries spin in the main method, and in the others if the gap is narrow. A gap is between the last filled and the first empty level there, a defect's included. The smooth cutoff is centred at 570 eV, or 510 eV in HSE06. The cell's edges are free and its angles held, but for the monoclinic phase's own. The polar phase's long axis is a, its polar and spacer layers alternate along b, and its polar axis is c. Space groups are those of the pure oxides. Each phase was tested for a plateau by relaxing its atoms further, towards 0.001 eV/Å, and then its cell if they moved, and any fall of over 0.5 meV per formula unit was kept. The cations are in one fixed quasi-random arrangement. Coordinations are Hoppe's effective ones, with their weighted bond lengths. The search for the tetragonal phase leans against forms in which Hf and Zr lose their eighth bond, and of two searches for a sevenfold phase, one that keeps it whole is preferred to one that half collapses. Two cells' levels are lined up by the mean electrostatic potential at their O atoms. There is no vibrational, surface or interface energy.", "known_errors": ["The checks against measurements give mean differences, for r²SCAN+rVV10 unless another method is named. Our marks were set beforehand. A value's is in brackets, and changes between compositions or stresses have to be within 50% of their size, with 80% going the right way.", "The polar phase's lattice constants, against measured ones of HfO2 with Ce, Y or Zr and of ZrO2: 0.6% off on 16 values (mark 1%). This met our marks.", "The HSE06 gap, against a film of Hf0.5Zr0.5O2: 6% too high on 1 value (mark 10%). This met our marks.", "The tetragonal phase's energy over the monoclinic's at 0 K, against the heats of that change in hot HfO2 and ZrO2: 28% too high on 2 values (mark 30%); the change is 98% off. This missed our marks.", "Whether the dopants with which one lab found a high remanent polarisation (Y, La, Sr, Ba, Nd, Sm and Er) favour polar over monoclinic HfO2, at 6.25%, more than those with a low one (Al, Ga, In, Mg, Co and Ni): 42 of 42 pairs go the right way. This met our marks. The order within either group wasn't tested.", "Which way HfO2's phases move with more Y, Sr, Ba, Mg or Ce, against experiment: 5 of 6 go the right way. This met our marks. The wrong one is Mg's.", "Other dopants weren't checked, nor the effects of vacancies or strain.", "VASP's r²SCAN+rVV10 differs by 6% on 23 energies (of 36 meV per formula unit on average).", "In undoped crystals, on 33 energies (of 47 meV per formula unit on average), the differences from the RPA are 6% for r²SCAN+rVV10, 33% for r²SCAN, 13% for PBEsol, 35% for LDA and 50% for HSE06.", "A doped cell's stress-free phases are searched twice, the second time harder. So a lower form may remain.", "Another quasi-random arrangement of the dopants changed 84 energies between phases by 24% on average, and 28 meV per formula unit at most."], "doubts": ["Some of these results are doubtful; see the notes after them."], "energy_over_the_polar_phase_meV_per_formula_unit": {"monoclinic (P2₁/c)": {"r²SCAN+rVV10": -47.9, "r²SCAN": -55.9, "PBEsol": -63.1, "LDA": -55.4, "HSE06": -66.8, "methods_agree_on_the_sign": "yes"}, "antipolar orthorhombic (Pbca)": {"r²SCAN+rVV10": 20.4, "r²SCAN": 33.8, "PBEsol": 17.4, "LDA": 11.2, "HSE06": 37.3, "methods_agree_on_the_sign": "yes"}, "tetragonal (P4₂/nmc)": {"r²SCAN+rVV10": -7.0, "r²SCAN": -7.7, "PBEsol": -8.1, "LDA": -7.4, "HSE06": -8.4, "methods_agree_on_the_sign": "yes"}, "non-polar orthorhombic (Pbcn)": {"r²SCAN+rVV10": 7.3, "r²SCAN": -19.1, "PBEsol": 10.4, "HSE06": -37.1, "methods_agree_on_the_sign": "no among these, but there is no value in LDA"}}, "lowest_of_these": {"r²SCAN+rVV10": "monoclinic", "r²SCAN": "monoclinic", "PBEsol": "monoclinic", "LDA": "monoclinic", "HSE06": "monoclinic"}, "r²SCAN+rVV10_over_the_polar_phase_in_two_other_quasi_random_arrangements_searched_once_meV_per_formula_unit": [{"monoclinic": -31.4, "antipolar": 26.8, "Pbcn": 1.4}, {"monoclinic": -34.2, "antipolar": 41.8, "tetragonal": -11.0, "Pbcn": 6.2}], "changes": {"from": "Hf0.5Zr0.5O2, stress-free", "the monoclinic (P2₁/c) phase's energy over the polar phase's, in meV per formula unit": {"r²SCAN+rVV10": -9.0, "r²SCAN": -0.2, "PBEsol": -6.7, "LDA": -11.2, "HSE06": -1.2, "methods_agree_on_the_sign": "too close to tell"}, "the antipolar orthorhombic (Pbca) phase's energy over the polar phase's, in meV per formula unit": {"r²SCAN+rVV10": 37.2, "r²SCAN": 46.8, "PBEsol": 31.4, "LDA": 27.1, "HSE06": 47.8, "methods_agree_on_the_sign": "yes"}, "the tetragonal (P4₂/nmc) phase's energy over the polar phase's, in meV per formula unit": {"r²SCAN+rVV10": -60.9, "r²SCAN": -64.1, "PBEsol": -58.6, "LDA": -46.6, "HSE06": -62.6, "methods_agree_on_the_sign": "yes"}, "the non-polar orthorhombic (Pbcn) phase's energy over the polar phase's, in meV per formula unit": {"r²SCAN+rVV10": -81.0, "r²SCAN": -65.6, "PBEsol": -75.1, "HSE06": -56.6, "methods_agree_on_the_sign": "yes among these, but there is no value in LDA"}, "the polar phase's gap, in eV": {"r²SCAN+rVV10": -0.49, "r²SCAN": -0.38, "PBEsol": -0.43, "LDA": -0.52, "HSE06": -0.48, "methods_agree_on_the_sign": "yes"}, "the polar phase's last filled and first empty levels, in eV": {"HSE06": [0.22, -0.25]}}, "phases": {"polar orthorhombic (Pca2₁)": {"search": "PET-MAD relaxed 51 starts, of which 51 kept this phase, and r²SCAN+rVV10 refined 6.", "r²SCAN+rVV10": {"a_b_c_A": [5.286, 4.956, 5.024], "volume_per_cation_site_A3": 32.9, "by_element": {"Al": {"coordination": 5.4, "bond_A": 1.931, "bader_charge_e": 2.6}, "Hf": {"coordination": 6.4, "bond_A": 2.112, "bader_charge_e": 2.73}, "Zr": {"coordination": 6.3, "bond_A": 2.123, "bader_charge_e": 2.69}, "Ta": {"coordination": 6.1, "bond_A": 2.016, "bader_charge_e": 3.03}, "O": {"coordination": 3.1, "bond_A": 2.077, "bader_charge_e": -1.37}}, "mean_anion_shifts_from_fluorite_A": {"tetragonal_along_a": 0.411, "polar_along_c": 0.215, "antipolar_along_c": 0.279}, "rms_shift_from_the_pure_phase_A": 0.19}, "r²SCAN": {"a_b_c_A": [5.374, 4.96, 5.056]}, "PBEsol": {"a_b_c_A": [5.27, 4.955, 5.017]}, "LDA": {"a_b_c_A": [5.193, 4.919, 4.966]}, "gap_eV": {"r²SCAN+rVV10": 4.09, "r²SCAN": 4.2, "PBEsol": 3.6, "LDA": 3.53, "HSE06": 5.24}}, "monoclinic (P2₁/c)": {"search": "PET-MAD relaxed 51 starts, of which 51 kept this phase, and r²SCAN+rVV10 refined 2.", "r²SCAN+rVV10": {"a_b_c_A": [5.287, 5.054, 5.081], "angles_deg": [90.0, 90.0, 98.4], "volume_per_cation_site_A3": 33.58, "by_element": {"Al": {"coordination": 5.2, "bond_A": 1.926, "bader_charge_e": 2.6}, "Hf": {"coordination": 6.6, "bond_A": 2.119, "bader_charge_e": 2.72}, "Zr": {"coordination": 6.5, "bond_A": 2.121, "bader_charge_e": 2.68}, "Ta": {"coordination": 6.4, "bond_A": 2.03, "bader_charge_e": 3.03}, "O": {"coordination": 3.2, "bond_A": 2.086, "bader_charge_e": -1.36}}}, "r²SCAN": {"a_b_c_A": [5.31, 5.07, 5.086], "angles_deg": [90.0, 90.0, 98.4]}, "PBEsol": {"a_b_c_A": [5.273, 5.05, 5.087], "angles_deg": [90.0, 90.0, 98.6]}, "LDA": {"a_b_c_A": [5.219, 5.007, 5.055], "angles_deg": [90.0, 90.0, 98.7]}, "gap_eV": {"r²SCAN+rVV10": 3.87, "r²SCAN": 3.94, "PBEsol": 3.35, "LDA": 3.3, "HSE06": 4.98}, "last_filled_and_first_empty_levels'_shifts_from_the_polar_phase_eV": {"HSE06": [0.01, -0.25]}}, "antipolar orthorhombic (Pbca)": {"search": "PET-MAD relaxed 51 starts, of which 51 kept this phase, and r²SCAN+rVV10 refined 5.", "r²SCAN+rVV10": {"a_b_c_A": [5.177, 4.944, 5.019], "volume_per_cation_site_A3": 32.11, "by_element": {"Al": {"coordination": 5.2, "bond_A": 1.948, "bader_charge_e": 2.6}, "Hf": {"coordination": 6.8, "bond_A": 2.128, "bader_charge_e": 2.73}, "Zr": {"coordination": 6.7, "bond_A": 2.138, "bader_charge_e": 2.69}, "Ta": {"coordination": 6.7, "bond_A": 2.045, "bader_charge_e": 3.03}, "O": {"coordination": 3.3, "bond_A": 2.095, "bader_charge_e": -1.37}}}, "r²SCAN": {"a_b_c_A": [5.19, 4.956, 5.035]}, "PBEsol": {"a_b_c_A": [5.173, 4.941, 5.013]}, "LDA": {"a_b_c_A": [5.133, 4.902, 4.969]}, "gap_eV": {"r²SCAN+rVV10": 3.89, "r²SCAN": 3.89, "PBEsol": 3.43, "LDA": 3.42, "HSE06": 5.02}, "last_filled_and_first_empty_levels'_shifts_from_the_polar_phase_eV": {"HSE06": [-0.02, -0.24]}}, "tetragonal (P4₂/nmc)": {"search": "PET-MAD relaxed 51 starts, of which 33 kept this phase, and r²SCAN+rVV10 refined 2.", "r²SCAN+rVV10": {"a_b_c_A": [5.228, 5.01, 5.041], "volume_per_cation_site_A3": 33.0, "by_element": {"Al": {"coordination": 4.5, "bond_A": 1.858, "bader_charge_e": 2.59}, "Hf": {"coordination": 6.1, "bond_A": 2.105, "bader_charge_e": 2.72}, "Zr": {"coordination": 6.4, "bond_A": 2.129, "bader_charge_e": 2.69}, "Ta": {"coordination": 5.9, "bond_A": 2.011, "bader_charge_e": 3.03}, "O": {"coordination": 2.9, "bond_A": 2.063, "bader_charge_e": -1.37}}, "rms_shift_from_the_pure_phase_A": 0.36, "share_of_Hf_and_Zr_with_eight_bonds_of_those_that_vacancies_allow": 0.33}, "r²SCAN": {"a_b_c_A": [5.254, 5.025, 5.059]}, "PBEsol": {"a_b_c_A": [5.218, 5.012, 5.045]}, "LDA": {"a_b_c_A": [5.153, 4.97, 4.995]}, "gap_eV": {"r²SCAN+rVV10": 4.12, "r²SCAN": 4.14, "PBEsol": 3.61, "LDA": 3.59, "HSE06": 5.25}, "last_filled_and_first_empty_levels'_shifts_from_the_polar_phase_eV": {"HSE06": [-0.24, -0.22]}}, "non-polar orthorhombic (Pbcn)": {"search": "PET-MAD relaxed 51 starts, of which 51 kept this phase, and r²SCAN+rVV10 refined 2.", "r²SCAN+rVV10": {"a_b_c_A": [5.622, 4.865, 5.119], "volume_per_cation_site_A3": 35.01, "by_element": {"Al": {"coordination": 5.6, "bond_A": 1.948, "bader_charge_e": 2.6}, "Hf": {"coordination": 5.7, "bond_A": 2.072, "bader_charge_e": 2.73}, "Zr": {"coordination": 5.7, "bond_A": 2.087, "bader_charge_e": 2.7}, "Ta": {"coordination": 5.7, "bond_A": 1.983, "bader_charge_e": 3.04}, "O": {"coordination": 2.8, "bond_A": 2.046, "bader_charge_e": -1.37}}}, "r²SCAN": {"a_b_c_A": [5.665, 4.862, 5.143]}, "PBEsol": {"a_b_c_A": [5.631, 4.861, 5.119]}, "gap_eV": {"r²SCAN+rVV10": 4.24, "r²SCAN": 4.27, "PBEsol": 3.73, "HSE06": 5.37}, "last_filled_and_first_empty_levels'_shifts_from_the_polar_phase_eV": {"HSE06": [-0.2, -0.07]}}}, "r²SCAN+rVV10_structure_of_the_polar_phase": {"cell_A": [[10.572, 0.0, 0.0], [0.0, 9.911, 0.0], [0.0, 0.0, 10.048]], "fractional_positions": {"Al": "0.0367 0.0026 0.0088; 0.4683 0.2585 0.2770; 0.5280 0.4939 0.5156; 0.8078 0.7740 0.9985", "Hf": "0.0146 0.0109 0.4934; 0.9827 0.2356 0.7495; 0.0080 0.5061 0.4978; 0.9839 0.7488 0.2420; 0.2677 0.2510 0.5017; 0.2601 0.7441 0.4996; 0.4853 0.2391 0.7484; 0.5162 0.5036 0.0036; 0.4820 0.7354 0.2513; 0.7279 0.9968 0.7573; 0.7679 0.2382 0.9930; 0.7624 0.2373 0.4960", "Zr": "0.9880 0.2370 0.2429; 0.0144 0.5081 0.0010; 0.9789 0.7508 0.7483; 0.2439 0.0111 0.2478; 0.2301 0.0096 0.7509; 0.2722 0.2418 0.0032; 0.2283 0.5055 0.7469; 0.2660 0.7438 0.9915; 0.5150 0.0027 0.0096; 0.5132 0.0160 0.4885; 0.7358 0.0058 0.2427; 0.7597 0.7407 0.4923", "Ta": "0.2307 0.5108 0.2502; 0.4817 0.7336 0.7411; 0.7116 0.4946 0.2575; 0.7308 0.5122 0.7521", "O": "0.1471 0.1426 0.1247; 0.1149 0.1480 0.3736; 0.1359 0.1468 0.6238; 0.0998 0.1323 0.8782; 0.0689 0.4138 0.1810; 0.1813 0.4151 0.4217; 0.0644 0.4051 0.6709; 0.1845 0.4071 0.9278; 0.1470 0.6414 0.1279; 0.0999 0.6403 0.3708; 0.1332 0.6424 0.6209; 0.1042 0.6427 0.8735; 0.0733 0.9103 0.1691; 0.1805 0.9091 0.4212; 0.0695 0.9078 0.6655; 0.1815 0.9099 0.9281; 0.4041 0.1275 0.1339; 0.3652 0.1244 0.3744; 0.3848 0.1032 0.6247; 0.3596 0.1057 0.8777; 0.3162 0.3527 0.1919; 0.4342 0.3592 0.4364; 0.3171 0.3395 0.6818; 0.4360 0.3423 0.9256; 0.3852 0.6013 0.1207; 0.3375 0.6232 0.3574; 0.4018 0.6065 0.6067; 0.3567 0.6078 0.8637; 0.3293 0.8520 0.1591; 0.4237 0.8492 0.4195; 0.3157 0.8303 0.6826; 0.4369 0.8362 0.9112; 0.6565 0.1259 0.1090; 0.6071 0.1569 0.3630; 0.6349 0.1366 0.6223; 0.6040 0.1335 0.8724; 0.5641 0.3874 0.1861; 0.6782 0.4113 0.4311; 0.5704 0.4079 0.6754; 0.6848 0.4098 0.9183; 0.6378 0.6262 0.1351; 0.5917 0.6272 0.3850; 0.6404 0.6385 0.6288; 0.5892 0.6253 0.8589; 0.5687 0.9008 0.1816; 0.6766 0.9096 0.4240; 0.5614 0.8915 0.6720; 0.6883 0.8885 0.9265; 0.9076 0.1129 0.1006; 0.8639 0.1078 0.3639; 0.8876 0.1137 0.6123; 0.8446 0.1237 0.8524; 0.8159 0.3581 0.1751; 0.9268 0.3412 0.4242; 0.8106 0.3544 0.6760; 0.9305 0.3503 0.9201; 0.8977 0.6331 0.0992; 0.8465 0.6037 0.3554; 0.8804 0.6042 0.6203; 0.8348 0.6353 0.8640; 0.8198 0.8466 0.1663; 0.9272 0.8425 0.4195; 0.8183 0.8472 0.6632; 0.9402 0.8676 0.9224"}}, "notes_on_the_results": {"doubts": ["The cell that is listed as tetragonal is so only on average. It has distorted with the cell's own period, and only 33% of the Hf and Zr that could have eight bonds keep them. An undistorted tetragonal phase would lie higher.", "In LDA, the Pbcn phase relaxed to a structure nearer to the polar phase. It ended 0.14 Å rms from the pure polar phase, with 0 atoms over 0.7 Å from its sites, and 15% of the way to the Pbcn phase."]}, "run_times": ["one phase's search with PET-MAD, and its r²SCAN+rVV10 relaxations in our DFT code, 20 runs (96 atoms): 176 to 1,410 s each on 8 vCPUs (AMD EPYC, Intel Xeon).", "tighter r²SCAN+rVV10 relaxations of the phases in our DFT code, 14 runs (96 atoms): 48 to 427 s each on 8 vCPUs (AMD EPYC, Intel Xeon).", "r²SCAN+rVV10 single points in our DFT code, with a search for lower electronic states and Bader charges (96 atoms): 1,128 s on 16 vCPUs (AMD EPYC).", "the phases, bands and saddle relaxed again in r²SCAN, in our DFT code, with steps from PET-MAD (96 atoms): 1,085 s on 8 vCPUs (AMD EPYC).", "tighter r²SCAN relaxations of the phases in our DFT code (96 atoms): 1,032 s on 8 vCPUs (Intel Xeon).", "r²SCAN single points in our DFT code, with a search for lower electronic states (96 atoms): 752 s on 16 vCPUs (Intel Xeon Platinum 8488C).", "the phases, bands and saddle relaxed again in PBEsol, in our DFT code, with steps from PET-MAD (96 atoms): 1,172 s on 8 vCPUs (AMD EPYC).", "tighter PBEsol relaxations of the phases in our DFT code (96 atoms): 1,088 s on 8 vCPUs (Intel Xeon).", "PBEsol single points in our DFT code, with a search for lower electronic states (96 atoms): 172 s on 16 vCPUs (Intel Xeon Platinum 8488C).", "the phases, bands and saddle relaxed again in LDA, in our DFT code, with steps from PET-MAD (96 atoms): 2,216 s on 8 vCPUs (AMD EPYC).", "tighter LDA relaxations of the phases in our DFT code (96 atoms): 231 s on 8 vCPUs (Intel Xeon).", "LDA single points in our DFT code, with a search for lower electronic states (96 atoms): 159 s on 16 vCPUs (Intel Xeon).", "HSE06 single points in our DFT code, with a search for lower electronic states, 3 runs (96 atoms): 23 to 115 s each on one H100.", "r²SCAN+rVV10 single points in our DFT code, with a search for lower electronic states, 2 runs (96 atoms): 110 to 195 s each on 16 vCPUs (AMD EPYC, Intel Xeon)."]}